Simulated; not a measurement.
{"formula": "ScZrC", "space_group": "P2_1/c", "property": "plasma frequency and Fermi velocity", "method": {"name": "r²SCAN", "program": "The DFT code and BoltzTraP2 26.3.1", "known_error": "In our tests on 28 metals, its plasma frequencies missed the measured ones by 13% in the median and were mostly too high, most of all in the magnets Fe and FeSn, at 1.7 and 2.6 times the measured."}, "notes": ["BoltzTraP2 interpolated the bands from 780 irreducible k-points. The sums over the Fermi surface are at 300 K, without spin–orbit coupling. The plasma frequency is Drude's, unscreened. All electrons are taken to have one mean free path λ, which isn't calculated. Correlations that make electrons heavier are left out."], "values": {"plasma_frequency_eV": 2.77, "rms_fermi_velocity_1e5_m_per_s": 2.67, "resistivity_times_mean_free_path_1e-16_ohm_m2": 18.8, "lowest_plasma_frequency_eV": 1.75, "highest_plasma_frequency_eV": 3.17, "resistivity_times_mean_free_path_along_best_axis_1e-16_ohm_m2": 14.2, "resistivity_times_mean_free_path_along_worst_axis_1e-16_ohm_m2": 44.1}, "structure": {"cell": {"a": 5.769, "b": 6.664, "c": 5.775, "beta": 109.44}, "sites": [["Sc", "4e", 0.2318, 0.1235, 0.4996], ["Zr", "4e", 0.2266, 0.6272, 0.4853], ["C", "4e", 0.0042, 0.6241, 0.7437]], "relaxed_in": "r²SCAN", "starting_structure": "a calculated one from the Alexandria database"}, "ground_state": {"method": "r²SCAN", "program": "dft", "energy_above_hull_meV_per_atom": 50, "magnetic_order": "none"}, "notes_on_the_results": {"notes": ["The plasma frequency is 3.17 eV at 2° from c, 3.14 along b and 1.75 at 2° from the normal to the bc plane, with a root mean square of 2.77. On their own k-mesh, these sums have 0.72 states per eV and atom at the Fermi level.", "The resistivity times λ is 14.2 × 10⁻¹⁶ Ω m² along b, 15.1 along c and 44.1 normal to the bc plane, with a harmonic mean of 18.8."]}, "run_times": {"this_property": ["r²SCAN single point with band energies, 5 runs (12 atoms, 210 k-points): from 11 s (bands at 320 k-points) to 18 s (bands at 780 k-points) on 16 vCPUs, summing to 78 s.", "BoltzTraP2, band interpolation and Boltzmann transport, 3 runs (12 atoms): from 3 s (7 bands, 120 irreducible k-points) to 4 s (8 bands, 780 irreducible k-points) on 4 vCPUs (AMD EPYC), summing to 10 s.", "Together these used 21 vCPU-minutes."]}}